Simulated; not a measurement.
{"formula": "BeTe", "space_group": "F-43m", "property": "the electronic and static permittivities, Born charges and optical vibrations at Γ", "method": {"name": "the dielectric response, starting from the crystal as relaxed in r²SCAN+D4", "program": "our DFT code", "run_in": "r²SCAN+D4", "as_run": ["Our DFT code calculated the response to a field by perturbation theory in r²SCAN, and the vibrations at Γ from displacements in r²SCAN+D4, for the relaxed crystal."], "by_quantity": ["birefringence: r²SCAN, of the electrons alone, at long wavelengths; in size", "electronic permittivity: r²SCAN", "refractive index: r²SCAN, of the electrons alone, at long wavelengths"], "in_general": "Perturbation theory gives the electronic permittivity and, except in most magnets, the Born charges. Where it can't take the ground state's functional, another stands in. Harmonic vibrations give the ions' part. Against measurements, r²SCAN's electronic permittivity was typically 5% off (HSE06's 2%), at worst 31% high or 66% low, and the top frequency 3%. Across 120 crystals, r²SCAN's static permittivity was typically 4% off below 20, and 21% above. Our DFT code gives the electrons' response and force constants. A repeat uses VASP. Our own scripts take slopes where runs give only forces or Berry phases, impose symmetry and sum rules, find the modes, and apply Gonze and Lee's formulas."}, "notes": ["Our DFT code calculated the response to a field by perturbation theory in r²SCAN, and the vibrations at Γ from displacements in r²SCAN+D4, for the relaxed crystal."], "structure": {"cell": {"a": 5.636}, "sites": [["Be", "4a", 0, 0, 0], ["Te", "4c", 0.25, 0.25, 0.25]], "relaxed_in": "r²SCAN+D4", "starting_structure": "a calculated one from the Materials Project"}, "values": {"electronic_permittivity": "6.9 (in r²SCAN)", "static_permittivity": 8.1, "refractive_index": "2.627 (in r²SCAN)", "birefringence": "0 (in r²SCAN)", "lowest_optical_vibration_at_Γ_in_cm⁻¹": 463, "highest_vibration_at_Γ_without_the_longitudinal_shift_in_cm⁻¹": 463, "highest_vibration_at_Γ_with_the_longitudinal_shift_in_cm⁻¹": 503}, "notes_on_the_results": {"notes": ["Electronic permittivity ε∞, with the ions held: 6.90. Well below the gap and above the vibrations, the mean gives a refractive index of 2.627.", "Born charges in e, as means over directions: Be +1.42, Te −1.42.", "Static permittivity, with the ions free and the cell held: 8.13. The ions' part comes from the vibration at 463 cm⁻¹, whose kinetic energy is 93% Be.", "Optical vibrations at Γ, without the longitudinal shift, in cm⁻¹: 463* (×3). Those marked * are infrared-active. With the field that a long polar wave brings, the highest frequency in any direction is 503 cm⁻¹."]}, "run_times": {"this_calculation": ["Our DFT code, r²SCAN+D4 finite-difference Γ-point phonons with their ground state (2 atoms, 6×6×6 k-mesh): 3 s on 4 vCPUs (Intel Xeon).", "Our DFT code, r²SCAN DFPT permittivity and Born charges with their ground state (2 atoms, 6×6×6 k-mesh, 6×6×6 k-mesh for the field's response in a reduced basis): 19 s on 4 vCPUs (Intel Xeon).", "Together these used 88 vCPU-seconds."]}}